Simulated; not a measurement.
{"formula": "La9Rh4Ir2", "space_group": "P-3c1", "property": "electric field gradients and quadrupole couplings", "method": {"name": "r²SCAN", "program": "dft", "known_error": "These runs use's own PAW data, which differ from the ground state's."}, "notes": ["The gradients are for atoms at rest. Vzz is the tensor's principal value of largest size. A coupling is the size of eQVzz/h, for the isotope's tabulated quadrupole moment Q (Stone, IAEA, INDC(NDS)-0833, 2021). A site's number counts its element's sites in the structure's order.", "Spin–orbit coupling is left out, which can move the gradients at and beside Ir. In our tests it moved some heavy elements' by next to nothing, and Bi's in Bi₂Se₃ by over half."], "caution": "Some of these results are doubtful; see the notes after them.", "values": {"sites": {"La1": {"Vzz_1e21_V_per_m2": 6.73, "asymmetry": 0.47, "isotope": "139La", "quadrupole_coupling_size_MHz": 33.5, "highest_NQR_line_MHz": 7.02}, "La2": {"Vzz_1e21_V_per_m2": 7.03, "asymmetry": 0.88, "isotope": "139La", "quadrupole_coupling_size_MHz": 35.0, "highest_NQR_line_MHz": 6.88}, "Rh1": {"Vzz_1e21_V_per_m2": -5.5, "asymmetry": 0.0}, "Rh2": {"Vzz_1e21_V_per_m2": -5.17, "asymmetry": 0.0}, "Ir": {"Vzz_1e21_V_per_m2": -12.7, "asymmetry": 0.0, "Vzz_axis": "along c", "isotope": "191Ir", "quadrupole_coupling_size_MHz": 250, "highest_NQR_line_MHz": 125}}}, "structure": {"cell": {"a": 7.198, "c": 19.83}, "sites": [["La", "6f", 0.332, 0, 0.25], ["La", "12g", 0.0002, 0.3318, 0.5834], ["Rh", "4d", "1/3", "2/3", 0.3367], ["Rh", "4d", "1/3", "2/3", 0.4971], ["Ir", "4c", 0, 0, 0.1671]], "relaxed_in": "r²SCAN", "starting_structure": "a calculated one from the Alexandria database"}, "ground_state": {"method": "r²SCAN", "program": "dft", "energy_above_hull_meV_per_atom": 27, "magnetic_order": "none"}, "notes_on_the_results": {"notes": ["By Löwdin's projections in the DFT code, Ir's d orbitals hold 8.12 electrons, and dxy + dx²−y² − (dxz + dyz)/2 − dz² is +0.03, with z along the axis of Vzz. These counts move charge from anions to cations, so they compare only between sites with like neighbours, and to about 0.03 electron. A positive imbalance makes Vzz more positive, but uneven p orbitals, which aren't counted, often outweigh it.", "The gradient at Ir is less sure than the known error says.", "At La1, La2, Rh1 and Rh2, a coarser mesh of k-points may change the gradient by up to a quarter, or by 0.04 × 10²¹ V/m² where it is small.", "Where the asymmetry is near 1, Vzz's sign and axis say little."]}, "run_times": {"this_property": ["r²SCAN single point with electric field gradients (30 atoms, 144 k-points): 2.5 min on 4 vCPUs (Intel Xeon).", "r²SCAN single point with electric field gradients on a coarser k-mesh as a check (30 atoms, 72 k-points): 3.5 min on 4 vCPUs (Intel Xeon).", "r²SCAN single point (30 atoms, 144 k-points): 74 s on 16 vCPUs (Intel Xeon).", "Together these used 44 vCPU-minutes."]}}